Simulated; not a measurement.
{"formula": "GaTiSbO6", "space_group": "P4_2nm", "property": "Seebeck coefficient against doping and temperature", "of": {"carriers": "electrons"}, "method": {"name": "Boltzmann equation at a constant relaxation time, on r²SCAN's bands with spin–orbit coupling", "program": "The DFT code and BoltzTraP2 26.3.1", "known_error": "In our only tests with gaps over 1 eV in r²SCAN, on three oxides and TiCoSb, whose gaps reach 2.2 eV, it fell short of all 14 measured coefficients, typically by a third. Our checks add no k-points between the lines that a note describes, so a value can occasionally be off by several times what they show, above all where many bands cross near an edge, as in a supercell."}, "notes": ["Each mass is that of one parabolic band with as many electrons and the same conductivity or Seebeck coefficient.", "The values without an axis are for grains of all orientations side by side.", "While one sign of carrier conducts, the coefficient depends on how the relaxation time changes with energy, and not on its length. The second set of values has scattering in proportion to the density of states, which in doped crystals missed measurements by more, nearly always falling short, and sometimes had the wrong sign.", "The highest power factor is sought among the dopings of 10¹⁷ to 10²¹ per cm³ that give the coefficient the carriers' own sign, and leave the Fermi level within 0.5 eV of the gap.", "Doping only moves the Fermi level in the static crystal's bands, which is crude at 10²¹ per cm³. Phonon drag and polarons are left out, and whether the crystal can be so doped or so heated isn't calculated.", "The remaining notes are on the crystal's structure and ground state.", "The gap in r²SCAN is typically 20 to 30% too narrow, by our tests."], "values": {"net_doping_per_cm3": [1e+18, 1e+19, 1e+20, 1e+21], "seebeck_coefficient_microvolt_per_K": {"300 K": [-522, -326, -147, -46], "600 K": [-621, -423, -233, -93], "900 K": [-685, -487, -294, -131]}, "seebeck_coefficient_with_scattering_by_density_of_states_microvolt_per_K": {"300 K": [-471, -276, -103, -5], "600 K": [-558, -361, -171, -22], "900 K": [-611, -413, -219, -49]}, "seebeck_coefficient_by_axis_microvolt_per_K": {"a": {"300 K": [null, -323, -144, -40], "600 K": [-615, -417, -227, -90], "900 K": [-680, -482, -289, -131]}, "c": {"300 K": [-524, -328, -149, -48], "600 K": [-624, -427, -237, -95], "900 K": [-688, -490, -296, -130]}}, "conductivity_over_relaxation_time_1e18_per_ohm_m_s": {"300 K": [0.025, 0.25, 2.4, 19], "600 K": [0.023, 0.22, 2.2, 17], "900 K": [0.019, 0.19, 1.9, 15]}, "conductivity_over_relaxation_time_by_axis_1e18_per_ohm_m_s": {"a": {"300 K": [null, 0.14, 1.4, 9.7], "600 K": [0.013, 0.13, 1.2, 9.0], "900 K": [0.011, 0.11, 1.0, 8.1]}, "c": {"300 K": [0.046, 0.46, 4.5, 37], "600 K": [0.042, 0.42, 4.1, 34], "900 K": [0.037, 0.37, 3.6, 30]}}, "undoped_seebeck_coefficient_microvolt_per_K": {"900 K": -166}, "undoped_seebeck_coefficient_with_scattering_by_density_of_states_microvolt_per_K": {"900 K": -282}, "undoped_seebeck_coefficient_by_axis_microvolt_per_K": {"a": {"900 K": 320}, "c": {"900 K": -705}}, "undoped_conductivity_over_relaxation_time_1e18_per_ohm_m_s": {"900 K": 1e-05}, "undoped_conductivity_over_relaxation_time_by_axis_1e18_per_ohm_m_s": {"a": {"900 K": 8e-06}, "c": {"900 K": 1.4e-05}}, "undoped_carriers_of_each_sign_per_cm3": {"900 K": 290000000000000.0}, "fermi_level_above_the_conduction_band_bottom_eV": {"300 K": [-0.09, -0.03, 0.05, 0.24], "600 K": [-0.24, -0.12, 0.01, 0.22], "900 K": [-0.42, -0.24, -0.06, 0.18]}, "conductivity_mass_in_electron_masses": {"300 K": [1.1, 1.1, 1.2, 1.5], "600 K": [1.2, 1.3, 1.3, 1.6], "900 K": [1.4, 1.5, 1.5, 1.8]}, "seebeck_mass_in_electron_masses": {"300 K": [1.3, 1.3, 1.3, 1.5], "600 K": [1.3, 1.3, 1.4, 1.7], "900 K": [1.5, 1.5, 1.5, 1.7]}, "highest_power_factor_over_relaxation_time_1e10_W_per_m_K2_s": {"300 K": 5.2, "600 K": 15, "900 K": 26}, "doping_at_that_power_factor_per_cm3": {"300 K": 1e+20, "600 K": 6e+20, "900 K": 8e+20}, "seebeck_coefficient_at_that_power_factor_microvolt_per_K": {"300 K": -132, "600 K": -115, "900 K": -142}, "gap_of_these_bands_eV": 2.12}, "structure": {"cell": {"a": 4.601, "c": 9.058}, "sites": [["Ga", "2a", 0, 0, 0], ["Ti", "2a", 0, 0, 0.3315], ["Sb", "2a", 0, 0, 0.6673], ["O", "4c", 0.1945, 0.1945, 0.1687], ["O", "4c", 0.1947, 0.1947, 0.4989], ["O", "4c", 0.197, 0.197, 0.8333]], "relaxed_in": "r²SCAN", "starting_structure": "a calculated one from the Alexandria database"}, "ground_state": {"method": "r²SCAN", "program": "dft", "energy_above_hull_meV_per_atom": 12, "magnetic_order": "none"}, "notes_on_the_results": {"notes": ["The bands have a gap of 2.12 eV, against a gap of 2.12 eV without spin–orbit coupling.", "Within 0.3 eV of their bottom, the conduction bands have minima at Γ (one valley).", "The sums count the calculated bands' states within 1.2 eV of the band edges, with BoltzTraP2's limit on the Fermi function's argument (fd._FD_XMAX) set to 60. For the second set, our script finds the mean squared velocity at each energy in bins of 0.005 meV, on up to eight randomly shifted k-meshes.", "BoltzTraP2 interpolated the bands from 253 k-points that symmetry leaves distinct, and misses further points near the edges by about 1 meV. The crystal's lattice planes lie up to 9.1 Å apart, so each k-point near a band edge was put on a line of 12 across the zone, at right angles to those planes. As a check, the sums were repeated with lines of half as many, and with a Fourier series that is smoother from one line to the next, each time with other random shifts. That changes the given tables of Seebeck coefficients and conductivities by 5% or less, with a coefficient's size taken as at least 86 μV/K and at most 500. Any that it changes by over 5%, or doesn't give, is null, as is an axis's coefficient wherever its conductivity is. So is any mass or power factor that rests on one, or itself changes by over 10%, or whose best doping isn't settled.", "The undoped values hang on the gap, and the coefficient above all on the assumption that electrons and holes have the same relaxation time. At 900 K they hold only for a perfect crystal, since a real one's defects can outnumber so few carriers. At 300 and 600 K so few carriers cross the gap that they aren't given."]}, "run_times": {"this_property": ["r²SCAN+SOC single point with band energies, 3 runs (18 atoms, 75 k-points): from 12 s (bands at 28 k-points) to 34 s (bands at 58 k-points) on 16 vCPUs, summing to 78 s.", "r²SCAN+SOC single point with band energies (18 atoms, 75 k-points, bands at 171 k-points): 2.0 min on 16 vCPUs (Intel Xeon).", "BoltzTraP2, band interpolation and Boltzmann transport, 3 runs (18 atoms, 24 bands): from 19 s (253 irreducible k-points) to 23 s (172 irreducible k-points) on 4 vCPUs (AMD EPYC), summing to 62 s.", "BoltzTraP2, band interpolation and search for valleys (18 atoms, 24 bands, 88 irreducible k-points): 3 s on 4 vCPUs (AMD EPYC).", "Together these used 58 vCPU-minutes."]}}